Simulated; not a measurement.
{"formula": "RhRuS4", "space_group": "P2_1/c", "property": "vacancy", "of": {"defect": "Rh vacancy", "charge": 0}, "method": {"name": "r²SCAN supercell, relaxed in a fixed cell", "program": "dft", "known_error": "In 25 pure metals the vacancy's energy was 0.3 eV from the measured one on average and up to 1.1 eV off; no alloy or metallic compound was checked, and of magnetic compounds only two oxides, whose O vacancies were 0.3 and 0.9 eV too high."}, "notes": ["It is in an antiferromagnetic supercell of 96 atoms that repeats every 11.4 Å.", "In the compound the chemical potential of Rh is at most its element's, and wherever it is lower, the vacancy costs less by as much."], "caution": "The crystal's structure or ground state is in some doubt; see the notes after the results.", "structure": {"cell": {"a": 5.652, "b": 5.678, "c": 5.703, "beta": 89.45}, "sites": [["Rh", "2a", 0, 0, 0], ["Ru", "2d", 0.5, 0, 0.5], ["S", "4e", 0.1148, 0.109, 0.393], ["S", "4e", 0.3913, 0.6159, 0.3844]], "relaxed_in": "r²SCAN", "starting_structure": "a calculated one from the Materials Project"}, "values": {"formation_energy_with_its_atom_put_in_its_element_eV": 0.43, "the_same_with_no_atom_moved_eV": 0.61, "element_as": "fcc Rh (space group Fm-3m)", "change_of_net_moment_muB": 2.1}, "ground_state": {"method": "r²SCAN", "program": "dft", "energy_above_hull_meV_per_atom": 53, "magnetic_order": "antiferromagnetic"}, "notes_on_the_results": {"notes": ["Relaxing moves the nearest atoms: 6 S by 0.01 Å outwards.", "A learned potential (PET-OMat) gave DFT its first guess, and found no other low minimum by pushing the atoms around this vacancy.", "The remaining notes are on the crystal's structure and ground state.", "DFT often gives a metal weak moments that the real one lacks, so this one's may not be real.", "The ground state leaves out spin–orbit coupling, which is strong on Rh, and can change or remove the moments, and with them the order and any gap."]}, "run_times": {"this_property": ["The learned potential PET-OMat, relaxations of a supercell with a vacancy (95 atoms, 1 defect position): 55 s on 16 vCPUs (AMD EPYC).", "r²SCAN relaxation in a fixed cell, 2 runs (20 k-points, spin-polarised, 4 steps): 2.8 min (96 atoms) and 2.9 min (95 atoms) on 16 vCPUs.", "r²SCAN single point, 4 runs (spin-polarised): from 20 s (24 atoms, 80 k-points) to 13 min (95 atoms, 108 k-points) on 16 vCPUs, summing to 19 min.", "Together these used 6.7 vCPU-hours.", "Its runs, timed or not, include those on the perfect crystal, but not any shared ones behind its element's energy."]}}